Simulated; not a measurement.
{"series": "Loss of a proton from M(II) with 1 × ethylenediaminetetraacetate, at a net charge of −2", "what_changes": "the element M", "about": "These values are gathered from the members' own records, and the series may have further members that aren't given here. A pair of members is compared in the methods that have both. The methods disagree on it if two put it in opposite orders, each by more than any stated margin, and it's otherwise too close to tell if one is within that margin. Signs are counted likewise. A percentage is null where the mean size is within the margin. Agreement between methods doesn't show that they're right.", "quantities": [{"quantity": "pKa, with 12 outer waters", "methods_and_checks": ["Single points in def2-TZVPD and SMD water, with any CCSD(T) in a local approximation (DLPNO) and near its basis limit, on B3LYP-D4's structures and vibrations of the lowest forms that a learned potential proposed, at 25 °C. Any CCSD(T) has ωB97M-V's outer waters. All methods share their arrangements, which scatter by about 6 kJ/mol a solute, so small differences between members may be chance. Against 183 pKa values of complexes and oxoacids that were measured, or follow from measured constants, ωB97M-V's values with 12 outer waters were 1.6 powers of ten off on average (26% of their mean size), with a mean error of −0.3. The other methods' average misses were: PBE0-D3(BJ) 2.2, r²SCAN-D4 2.6, CCSD(T) 2.1 (on 81). Between like-charged cases that differ only in the ion or the ligand, the 1548 changes were off by 55% of their measured mean size, and 90% of the 1221 of a power of ten or more had the right sign. Within one oxidation state, the 563 changes were off by 80% of their measured mean size, and 85% of the 362 of a power of ten or more had the right sign. The check of ωB97M-V, whose marks were 2 powers of ten, 50% and 85%, was missed. "], "members": [{"member": "Co", "note": "[Co(C₁₀H₁₂N₂O₈)(H₂O)]²⁻ ⇌ [Co(C₁₀H₁₂N₂O₈)(OH)]³⁻ + H⁺.", "ωB97M-V": 14.5, "PBE0-D3(BJ)": 12.4, "r²SCAN-D4": 12.8}, {"member": "Ni", "note": "[Ni(C₁₀H₁₂N₂O₈)(H₂O)]²⁻ ⇌ [Ni(C₁₀H₁₂N₂O₈)(OH)]³⁻ + H⁺. Its record lists a doubt.", "ωB97M-V": 12.9, "PBE0-D3(BJ)": 13.5, "r²SCAN-D4": 12.7}, {"member": "Cu", "note": "[Cu(C₁₀H₁₂N₂O₈)]²⁻ + H₂O ⇌ [Cu(C₁₀H₁₂N₂O₈)(OH)]³⁻ + H⁺.", "ωB97M-V": 9.8, "PBE0-D3(BJ)": 9.0, "r²SCAN-D4": 8.6}, {"member": "Zn", "note": "[Zn(C₁₀H₁₂N₂O₈)]²⁻ + H₂O ⇌ [Zn(C₁₀H₁₂N₂O₈)(OH)]³⁻ + H⁺.", "ωB97M-V": 12.4, "PBE0-D3(BJ)": 12.6, "r²SCAN-D4": 11.2}], "agreement": {"margin": 0.5, "all methods": {"on_each_member's_sign": {"agree": 4, "disagree": 0}, "on_each_pair's_order": {"agree": 3, "disagree": 1, "too_close_to_tell": 2}}, "PBE0-D3(BJ) against ωB97M-V": {"on_each_member's_sign": {"agree": 4, "disagree": 0}, "on_each_pair's_order": {"agree": 3, "disagree": 1, "too_close_to_tell": 2}, "mean_difference": -0.525, "mean_absolute_difference_as_percent_of_the_mean_size": 7.5, "mean_absolute_difference_in_changes_between_members_as_percent_of_their_mean_size": 62.3}, "r²SCAN-D4 against ωB97M-V": {"on_each_member's_sign": {"agree": 4, "disagree": 0}, "on_each_pair's_order": {"agree": 4, "disagree": 0, "too_close_to_tell": 2}, "mean_difference": -1.08, "mean_absolute_difference_as_percent_of_the_mean_size": 8.7, "mean_absolute_difference_in_changes_between_members_as_percent_of_their_mean_size": 30.8}}}, {"quantity": "pKa, with no outer waters", "methods_and_checks": ["Single points in def2-TZVPD and SMD water, with any CCSD(T) in a local approximation (DLPNO) and near its basis limit, on B3LYP-D4's structures and vibrations of the lowest forms that a learned potential proposed, at 25 °C. Each species' form was chosen by ωB97M-V, allowing for outer waters, and so needn't be its lowest without them, or in another method. Against 184 pKa values of complexes and oxoacids that were measured, or follow from measured constants, ωB97M-V's values with no outer waters were 3.7 powers of ten off on average (61% of their mean size), with a mean error of −1.6. The other methods' average misses were: PBE0-D3(BJ) 3.7, r²SCAN-D4 3.6, LC-ωPBE-D3(BJ) 3.8, CCSD(T) 4.3 (on 98). Between like-charged cases that differ only in the ion or the ligand, the 1583 changes were off by 91% of their measured mean size, and 87% of the 1256 of a power of ten or more had the right sign. Within one oxidation state, the 564 changes were off by 118% of their measured mean size, and 85% of the 363 of a power of ten or more had the right sign. The check of ωB97M-V, whose marks were 2 powers of ten, 50% and 85%, was missed. "], "members": [{"member": "Co", "note": "[Co(C₁₀H₁₂N₂O₈)(H₂O)]²⁻ ⇌ [Co(C₁₀H₁₂N₂O₈)(OH)]³⁻ + H⁺.", "ωB97M-V": 17.1, "PBE0-D3(BJ)": 19.3, "r²SCAN-D4": 18.2, "LC-ωPBE-D3(BJ)": 18.9}, {"member": "Ni", "note": "[Ni(C₁₀H₁₂N₂O₈)(H₂O)]²⁻ ⇌ [Ni(C₁₀H₁₂N₂O₈)(OH)]³⁻ + H⁺. Its record lists a doubt.", "ωB97M-V": 16.8, "PBE0-D3(BJ)": 20.8, "r²SCAN-D4": 19.5, "LC-ωPBE-D3(BJ)": 20.2}, {"member": "Cu", "note": "[Cu(C₁₀H₁₂N₂O₈)]²⁻ + H₂O ⇌ [Cu(C₁₀H₁₂N₂O₈)(OH)]³⁻ + H⁺.", "ωB97M-V": 17.1, "PBE0-D3(BJ)": 20.4, "r²SCAN-D4": 18.9, "LC-ωPBE-D3(BJ)": 20.3}, {"member": "Zn", "note": "[Zn(C₁₀H₁₂N₂O₈)]²⁻ + H₂O ⇌ [Zn(C₁₀H₁₂N₂O₈)(OH)]³⁻ + H⁺.", "ωB97M-V": 18.3, "PBE0-D3(BJ)": 21.6, "r²SCAN-D4": 19.8, "LC-ωPBE-D3(BJ)": 22.1}], "agreement": {"margin": 0.5, "all methods": {"on_each_member's_sign": {"agree": 4, "disagree": 0}, "on_each_pair's_order": {"agree": 2, "disagree": 0, "too_close_to_tell": 4}}, "PBE0-D3(BJ) against ωB97M-V": {"on_each_member's_sign": {"agree": 4, "disagree": 0}, "on_each_pair's_order": {"agree": 3, "disagree": 0, "too_close_to_tell": 3}, "mean_difference": 3.2, "mean_absolute_difference_as_percent_of_the_mean_size": 18.5, "mean_absolute_difference_in_changes_between_members_as_percent_of_their_mean_size": 120.0}, "r²SCAN-D4 against ωB97M-V": {"on_each_member's_sign": {"agree": 4, "disagree": 0}, "on_each_pair's_order": {"agree": 2, "disagree": 0, "too_close_to_tell": 4}, "mean_difference": 1.77, "mean_absolute_difference_as_percent_of_the_mean_size": 10.2, "mean_absolute_difference_in_changes_between_members_as_percent_of_their_mean_size": 113.3}, "LC-ωPBE-D3(BJ) against ωB97M-V": {"on_each_member's_sign": {"agree": 4, "disagree": 0}, "on_each_pair's_order": {"agree": 3, "disagree": 0, "too_close_to_tell": 3}, "mean_difference": 3.05, "mean_absolute_difference_as_percent_of_the_mean_size": 17.6, "mean_absolute_difference_in_changes_between_members_as_percent_of_their_mean_size": 137.8}}}]}